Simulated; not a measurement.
{"formula": "CaMn2(P2O7)2", "space_group": "P1", "property": "orbital make-up of the electronic states", "method": {"name": "r²SCAN+U (U = 1.7 eV on Mn), with Löwdin's projections of the states", "program": "our DFT code", "known_error": "In our tests on eleven compounds of Cr to Ni, VASP's U, which acts on other orbitals than our DFT code's, gave the d states 1 to 9 points more of the valence edge, in one made the lowest empty state another band's, and moved the d states' centre up by up to 0.4 eV and the anion's p down by up to 0.6 in the five where those were compared, while another choice of orbitals often changes a share by 10 to 60% of itself."}, "notes": ["Our DFT code projects the states on free atoms' orbitals, made orthogonal by Löwdin's method, and our own script averages over energy, so counts and shares are approximate.", "A shell's centre is the mean energy of the middle 80% of its filled states, over all its element's atoms, and its marks are the means around their 10% and 90% points. Its count includes its share of the bonds, so a formally empty shell has one too.", "What a shell has below the lowest energy that is counted, as in the 2s bands of N, O and F, is left out, so its count can be short.", "Energies are from the valence-band top, and states are counted down to −12 eV. A shell may have gaps between its marks, so its centre is a mean and needn't be a level. Weight in a distant band can pull a mark far out, and the centre too.", "The U lowers the filled states of the shell that it acts on and raises the empty ones, so these figures depend on its size.", "The shares of the highest filled and the lowest empty state are means over any states that are degenerate with them. Those within 0.3 eV can differ, since a flatter band nearby can outweigh that state.", "The rest of the states lies in shells that aren't named, such as most elements' outer s, or in no orbital, as between the atoms. Most metals' empty p shells aren't projected on, so their neighbours' counts and shares take in part of that weight.", "The empty d shell of Ca is projected on for the shares, and not for the counts.", "The d shell of Ca is wide enough to take in part of the neighbours' states, so its weight in the filled states can be too high.", "The remaining notes are on the crystal's structure and ground state.", "In our tests on oxides, the gap in r²SCAN with a U missed measured ones by 0.5 eV on average, and was about as often too wide as too narrow.", "r²SCAN+U can choose the wrong magnetic order, or give one to a crystal that really has none."], "caution": "The crystal's structure or ground state is in some doubt; see the notes after the results.", "structure": {"cell": {"a": 5.223, "b": 6.018, "c": 10.263, "alpha": 74.87, "beta": 86.92, "gamma": 74.64}, "sites": [["Ca", "1a", -0.0006, 0.0036, -0.0009], ["Mn", "1a", 0.0772, 0.9471, 0.6351], ["Mn", "1a", 0.0941, 0.5938, 0.2806], ["P", "1a", 0.2138, 0.4431, 0.5893], ["P", "1a", 0.5203, 0.045, 0.7798], ["P", "1a", 0.6461, 0.5006, 0.1226], ["P", "1a", 0.9319, 0.118, 0.3301], ["O", "1a", 0.0187, 0.9385, 0.2433], ["O", "1a", 0.0345, 0.2784, 0.5969], ["O", "1a", 0.0948, 0.6236, 0.6692], ["O", "1a", 0.1367, 0.2626, 0.3172], ["O", "1a", 0.274, 0.5605, 0.4439], ["O", "1a", 0.3688, 0.0969, 0.9009], ["O", "1a", 0.354, 0.6325, 0.114], ["O", "1a", 0.4173, 0.8784, 0.7177], ["O", "1a", 0.4884, 0.2885, 0.6595], ["O", "1a", 0.6639, 0.3003, 0.2669], ["O", "1a", 0.7583, 0.373, 0.018], ["O", "1a", 0.8205, 0.9628, 0.8032], ["O", "1a", 0.8151, 0.6647, 0.1477], ["O", "1a", 0.8724, -0.0009, 0.4724]], "relaxed_in": "r²SCAN+U (U = 1.7 eV on Mn)", "starting_structure": "a calculated one from the Alexandria database"}, "values": {"filled_shells": {"Mn 3d": {"electrons_per_atom": 4.9, "centre_eV": -3.47, "lower_mark_eV": -6.2, "upper_mark_eV": -0.9}, "P 3p": {"electrons_per_atom": 1.1, "centre_eV": -5.55, "lower_mark_eV": -8.7, "upper_mark_eV": -2.4}, "O 2p": {"electrons_per_atom": 5.0, "centre_eV": -3.25, "lower_mark_eV": -7.0, "upper_mark_eV": -0.9}}, "shares_within_0.3_eV_of_the_valence_band_top_percent": {"O 2p": 76, "Mn 3d": 21, "Ca 3d": 1, "the rest": 3}, "shares_within_0.3_eV_of_the_conduction_band_bottom_percent": {"Mn 3d": 56, "O 2p": 33, "P 3p": 2, "the rest": 8}, "shares_of_the_highest_filled_state_percent": {"O 2p": 74, "Mn 3d": 22, "Ca 3d": 1, "the rest": 3}, "shares_of_the_lowest_empty_state_percent": {"Mn 3d": 57, "O 2p": 31, "P 3p": 2, "the rest": 9}, "other_spins_edge_below_the_valence_band_top_eV": 0.4, "other_spins_edge_above_the_conduction_band_bottom_eV": 2.01, "top_and_bottom_have_opposite_spins": false}, "ground_state": {"method": "r²SCAN+U", "program": "our DFT code", "energy_above_hull_meV_per_atom": 42, "magnetic_order": "ferromagnetic", "kind_of_order_is_decided_in_this_method": false}, "notes_on_the_results": {"notes": ["The remaining notes are on the crystal's structure and ground state.", "Another structure of this formula, one from the Materials Project in space group P1 too but with its atoms arranged differently, lies 14 meV per atom below the crystal.", "The magnetic order is undecided, since the lowest states are too close to rank with confidence.", "The electrons with a U may settle in several states, and this is the lowest that a search found in this cell."]}, "run_times": {"this_property": ["Our DFT code, r²SCAN+U single point with density of states, 2 runs (21 atoms, 75 k-points, 660-point k-mesh for the density of states, spin-polarised): 4.2 to 5.0 min each on 16 vCPUs (AMD EPYC).", "Of these, the runs added for the analysis of the shells (methods run: r²SCAN+U) used 66 vCPU-minutes.", "Of these, the runs added for the analysis of the band edges (methods run: r²SCAN+U) used 80 vCPU-minutes.", "A calculation may also rest on runs that weren't added for it."]}}